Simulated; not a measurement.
{"formula": "Pd5CuAu6", "space_group": "Cmmm", "property": "plasma frequency and Fermi velocity", "method": {"name": "r²SCAN", "program": "The DFT code and BoltzTraP2 26.3.1", "known_error": "In our tests on 28 metals, its plasma frequencies missed the measured ones by 13% in the median and were mostly too high, most of all in the magnets Fe and FeSn, at 1.7 and 2.6 times the measured."}, "notes": ["BoltzTraP2 interpolated the bands from 3381 irreducible k-points. The sums over the Fermi surface are at 300 K, without spin–orbit coupling. The plasma frequency is Drude's, unscreened. All electrons are taken to have one mean free path λ, which isn't calculated. Correlations that make electrons heavier are left out."], "structure": {"cell": {"a": 4.495, "b": 13.486, "c": 6.346}, "sites": [["Pd", "2a", 0, 0, 0], ["Pd", "4i", 0, 0.3326, 0], ["Pd", "4j", 0, 0.3301, 0.5], ["Cu", "2d", 0, 0, 0.5], ["Au", "4l", 0, 0.5, 0.2602], ["Au", "8n", 0, 0.1623, 0.2537]], "relaxed_in": "r²SCAN", "starting_structure": "a calculated one from the Alexandria database"}, "values": {"plasma_frequency_eV": 5.56, "rms_fermi_velocity_1e5_m_per_s": 8.13, "resistivity_times_mean_free_path_1e-16_ohm_m2": 14.3, "lowest_plasma_frequency_eV": 5.49, "highest_plasma_frequency_eV": 5.64, "resistivity_times_mean_free_path_along_best_axis_1e-16_ohm_m2": 13.6, "resistivity_times_mean_free_path_along_worst_axis_1e-16_ohm_m2": 15.1}, "ground_state": {"method": "r²SCAN", "program": "dft", "energy_above_hull_meV_per_atom": 26, "magnetic_order": "none"}, "notes_on_the_results": {"notes": ["The plasma frequency is 5.64 eV along c, 5.56 along a and 5.49 along b, with a root mean square of 5.56. On their own k-mesh, these sums have 0.29 states per eV and atom at the Fermi level.", "The resistivity times λ is 13.6 × 10⁻¹⁶ Ω m² along c, 14.4 along a and 15.1 along b, with a harmonic mean of 14.3.", "The remaining notes are on the crystal's structure and ground state.", "Another structure of this formula, one from Alexandria in space group Immm, lies 9 meV per atom below the crystal."]}, "run_times": {"this_property": ["r²SCAN single point with band energies, 14 runs (12 atoms, 216 k-points): from 20 s (bands at 83 k-points) to 61 s (bands at 320 k-points) on 16 vCPUs, summing to 9.6 min.", "BoltzTraP2, band interpolation and Boltzmann transport, 4 runs (12 atoms, 9 bands): from 10 s (83 irreducible k-points) to 18 s (1,222 irreducible k-points) on 4 vCPUs (AMD EPYC), summing to 59 s.", "BoltzTraP2, band interpolation and Boltzmann transport (12 atoms, 9 bands, 3,381 irreducible k-points): 37 s on 32 vCPUs (AMD EPYC).", "Together these used 3.0 vCPU-hours."]}}